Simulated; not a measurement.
{"property": "capture of carriers at a defect's level", "host": "wurtzite GaN", "formula": "GaN", "space_group": "P6_3mc", "defect": "O on a site of N next to a vacancy of N", "symbol": "O_N–v_N", "level": "(+1/0)", "series": ["Capture at the levels of O_N–v_N in wurtzite GaN", "Capture at the (+1/0) level of O_N in wurtzite GaN, alone and with a neighbouring defect", "Capture at the (+1/0) level of v_N in wurtzite GaN, alone and with a neighbouring defect"], "method": "Every value is calculated by DFT, and not measured, in our plane-wave PAW DFT code. Each is under its method's name: the screened hybrid HSE06; DD-r²SCAN, which is r²SCAN with a share of 1/ε∞ = 0.184 of unscreened exact exchange; the middle-range hybrid HISS; or plain r²SCAN, whose gap is too narrow. The cell has 156 sites, on r²SCAN's lattice, with one mean-value k-point and smooth cutoffs centred on 510 eV (HSE06 and HISS) and 540 eV (DD-r²SCAN and r²SCAN). Each charge's start came from a search of many sites, shapes and spins in r²SCAN and HSE06, on an earlier build. HSE06 relaxed those starts. To find two states that a downhill path joins, one charge's structure is then given the other charge and relaxed. Each method relaxed both states at those spins, and followed each along the line through the minima, with closed shells kept unpolarised. Lower electronic states were searched for at both minima's structures, and not at the other points. The points take a looser SCF tolerance than the default, which moved a test's energy by under 0.2 meV. Where the carrier leaves its orbital on the defect, the difference of the two curves is extended as a straight line. Levels have Kumagai and Oba's correction (Phys. Rev. B 89, 195205), and count from that method's own band edges. The ions beyond the cell are added, as a second vibration that a point charge displaces, to the relaxation energies, Huang–Rhys factors, light, barriers and cross-sections. Cross-sections follow Alkauskas, Yan and Van de Walle (Phys. Rev. B 90, 075202), on each method's anharmonic curves. All take HSE06's electron–phonon coupling with the bands within 26 meV of the edge, uncorrected for the cell's charge, and a point charge's Sommerfeld factor at HSE06's harmonic mean mass. That analysis is by our own code. There is no spin–orbit coupling, dispersion term, vibrational entropy or narrowing of the gap by vibrations.", "lab_check": {"result": "This kind missed most of the marks that were set before it was compared with measurements. Only its levels passed. The figures are HSE06's, mostly for Si, Ge and GaN, and no gate oxide or silicon nitride was checked.", "levels": "Passed in HSE06 and DD-r²SCAN, and missed in the other two. 55 of 57 were found, and missed by 0.13 eV on average (10% of the gap), and by up to 0.67. DD-r²SCAN's missed by 0.13, HISS's by 0.18 and r²SCAN's by 0.28. Differences within a host missed by 0.14 eV, which is 90% of their mean size, though those over 0.2 eV had the right sign in 93% of pairs. The only three in oxides (Ga₂O₃ and ZnO) were all about 0.4 eV too shallow (34 to 71% of their depth). HSE06's gaps of GaN and AlN are 8% too narrow, and the other hybrids' 5 to 16% too wide. Oxides' gaps may be further off.", "relaxation_energies": "Missed. 20 were too large by 0.17 eV on average (53% of the measured mean), as an offset and not a factor, and the other hybrids' were larger still. In GaN about 0.07 eV of that comes from how the measured ones are defined. Changes within a host were good to 28%, and those over 0.1 eV had the right sign in 96% of pairs. Ten phonon energies were 37% too low, largely as they leave out the ions beyond the cell.", "light": "Missed. All 16 energies were too low, by 0.45 eV on average (17%; DD-r²SCAN's missed by 12% and HISS's by 11%) and by up to 1.3 in ZnO, though changes over 0.2 eV within a host all had the right sign. Ten widths in GaN were within 11% on average, but their order was unreliable.", "cross_sections": "Missed badly. 30 of 44 got a value. The 16 that release under three times their relaxation energy were off by a median factor of 10, and by up to 10⁵. The other 14 were off by a median factor of about 6,000, and by up to 10¹⁰ or more, nearly all too low, as were all 7 at attractive centres.", "barriers": "Missed. The cross-sections' own had a value for only 11, which missed by 0.02 eV on average, or as much as their size. Of the 16 classical barriers on the curves, 8 were under 0.1 eV, and the rest were 0.12 to 2.3 eV. So a high barrier or a small cross-section here doesn't show that the real capture is slow."}, "known_error": "A random sample, of 69 levels of 25 defects, was repeated in HSE06 in a cell about twice as large, at one k-point. In gaps over 2 eV the levels moved by 0.3% of the gap on average, the relaxation energies by 1.5% of their mean and the barriers by 5% of theirs. In narrower gaps those were 1.3%, 7% and 27%, the last mostly in a few cases. Cross-sections typically moved under twofold, but at worst by over 10⁵ (in Ge). By the later, fuller set of those repeats, about one in nine distances between the minima, and one in seven Huang–Rhys factors, moved by 10% or more. Searching 26 crossings in all coordinates changed their barriers by about 20% of their mean, and lowered 5 by over 0.1 eV. In a small cell, VASP's HSE06 repeated 172 sums of the two relaxation energies to 0.3% of their mean in the wider gaps, and to 0.5% in the narrower. In one more it ended in another electronic state, and was 55% higher. A barrier that rests on an extended curve is rough. Searching 61 defects again, with three times the random moves, found a lower state at 7 of their 183 stable charges (4%).", "definitions": "Q is the mass-weighted distance along the straight line from the higher charge's minimum (x = 0) to the lower's (x = 1). A charge's relaxation energy is its energy at the other's structure above its own minimum. Its phonon energy is from the cell's curvature along Q about that minimum, and its Huang–Rhys factor counts the phonons in its relaxation. A barrier on the curves is the least classical energy at which the two states meet, with the carrier at its band's edge. Tunnelling or a crossing off the line can make a real activation energy far lower, and a repulsive centre's field adds to it. Marcus's is (released − λ)²/4λ, for the mean relaxation energy λ, where the two are within twofold. A capture is inverted if it releases more than the final charge's relaxation energy. Light's energies are vertical ones, between the level and that band's edge. They're given where they lie in the gap and both charges keep the carrier on the defect, and don't show that it glows. A width is at half height, for a Gaussian. It takes one vibration along the line for all those in the cell, and so is narrower than they would give wherever soft and stiff ones both take part. A cross-section is for direct capture by many phonons alone, into one final structure, and is the coefficient over √(3kT/m), with the density-of-states mass. It leaves out capture through excited or hydrogen-like states, other vibrations, Auger capture and light, so a real one can be far larger. The carrier is taken to be in its band, though many oxides trap holes by themselves. A host's atom between the sites, with an empty site beside it, has sometimes just swung aside by about 1 Å, with its bonds whole. A small v is a vacancy.", "band_gap_eV": {"HSE06": 3.21, "DD-r²SCAN": 3.69, "HISS": 4.06, "r²SCAN": 2.36}, "level_above_valence_band_eV": {"HSE06": 2.54, "DD-r²SCAN": 2.83, "HISS": 3.03, "r²SCAN": 1.97}, "distance_between_the_minima_u½Å": {"HSE06": 2.8, "DD-r²SCAN": 2.88, "HISS": 2.98, "r²SCAN": 2.78}, "longest_move_of_an_atom_Å": {"HSE06": 0.15, "DD-r²SCAN": 0.16, "HISS": 0.16, "r²SCAN": 0.15}, "part_of_each_relaxation_energy_from_ions_beyond_the_cell_eV": 0.14, "states": [{"charge": 1, "net_spin_μB": 1, "structure_in_HSE06": "One O lies on a 4-fold site of N, with 4 Ga at 1.97 to 2.10 Å. A 4-fold site of N is empty, 3.34 Å from the O.", "relaxation_energy_eV": {"HSE06": 0.77, "DD-r²SCAN": 0.81, "HISS": 0.87, "r²SCAN": 0.73}, "phonon_energy_meV": {"HSE06": 25, "DD-r²SCAN": 25, "HISS": 25, "r²SCAN": 24}, "Huang_Rhys_factor": {"HSE06": 27.0, "DD-r²SCAN": 28.0, "HISS": 30.0, "r²SCAN": 26.0}}, {"charge": 0, "net_spin_μB": 0, "structure_in_HSE06": "One O lies 0.32 Å from a 4-fold site of N, with 4 Ga at 1.92 to 2.21 Å. A 4-fold site of N is empty, 3.48 Å from the O.", "relaxation_energy_eV": {"HSE06": 0.72, "DD-r²SCAN": 0.76, "HISS": 0.84, "r²SCAN": 0.66}, "phonon_energy_meV": {"HSE06": 27, "DD-r²SCAN": 27, "HISS": 27, "r²SCAN": 26}, "Huang_Rhys_factor": {"HSE06": 23.0, "DD-r²SCAN": 24.0, "HISS": 27.0, "r²SCAN": 21.0}}], "electron_capture": {"reaction": "O_N–v_N(+1) + e⁻ → O_N–v_N(0)", "centre": "attractive", "energy_released_eV": {"HSE06": 0.67, "DD-r²SCAN": 0.86, "HISS": 1.03, "r²SCAN": 0.39}, "barrier_on_the_curves_eV": {"HSE06": 0.0, "DD-r²SCAN": 0.0, "HISS": 0.01, "r²SCAN": 0.03}, "Marcus's_barrier_eV": {"HSE06": 0.0, "DD-r²SCAN": 0.0, "HISS": 0.01, "r²SCAN": 0.03}, "emitted_light_eV": {"DD-r²SCAN": 0.1, "HISS": 0.2}, "absorbed_light_that_frees_the_carrier_eV": {"HSE06": 1.44, "DD-r²SCAN": 1.66, "HISS": 1.91, "r²SCAN": 1.12}, "direct_multiphonon_cross_section_at_300_K_cm²": {"HSE06": 2e-14, "DD-r²SCAN": 2.2e-14, "HISS": 1.7e-14, "r²SCAN": 5.3e-15}, "its_range_among_the_hybrids_in_decades": 0.1, "in_HSE06": {"coupling_eV_per_u½Å": 0.017, "coupling_taken_at": "O_N–v_N(0)", "Sommerfeld_factor_at_300_K": 7.4, "coefficient_at_300_K_cm³_per_s": 5.1e-07, "cross_section_cm²": {"150 K": 4.7e-14, "450 K": 1.1e-14}, "its_activation_energy_near_300_K_eV": -0.03}}, "hole_capture": {"reaction": "O_N–v_N(0) + h⁺ → O_N–v_N(+1)", "centre": "neutral", "energy_released_eV": {"HSE06": 2.54, "DD-r²SCAN": 2.83, "HISS": 3.03, "r²SCAN": 1.97}, "Marcus's_barrier_eV": {"HSE06": 1.08, "DD-r²SCAN": 1.34, "HISS": 1.38, "r²SCAN": 0.59}, "emitted_light_eV": {"HSE06": 1.77, "DD-r²SCAN": 2.03, "HISS": 2.15, "r²SCAN": 1.25}, "its_width_at_0_K_eV": {"HSE06": 0.4, "DD-r²SCAN": 0.41, "HISS": 0.42, "r²SCAN": 0.39}, "absorbed_light_that_frees_the_carrier_eV": {"DD-r²SCAN": 3.59, "HISS": 3.86}, "doubts_on_the_cross_section": "In HSE06 the capture releases over three times its relaxation energy, where one vibration gives far too little, and other routes usually take over.", "direct_multiphonon_cross_section_at_300_K_cm²": {"HSE06": "under 1e-24", "DD-r²SCAN": "under 1e-24", "HISS": "under 1e-24", "r²SCAN": 3.4e-21}, "in_HSE06": {"coupling_eV_per_u½Å": 0.0072, "coupling_taken_at": "O_N–v_N(+1)", "Sommerfeld_factor_at_300_K": 1.0}}, "agreement_between_methods": {"the_level_lies": {"in the gap's upper half": "HSE06, DD-r²SCAN, HISS and r²SCAN"}, "the_lower_barrier_on_the_curves_is": {"the electron's": "HSE06, DD-r²SCAN, HISS and r²SCAN"}, "the_electron's_capture_is": {"not inverted": "HSE06 and r²SCAN", "inverted": "DD-r²SCAN and HISS"}, "the_hole's_capture_is": {"inverted": "HSE06, DD-r²SCAN, HISS and r²SCAN"}, "range_of_λ_among_the_hybrids_as_percent_of_its_mean": 13}, "atoms_in_HSE06": {"orbital_that_takes_the_carrier": "By Löwdin's projections at x = 0.5 and one k-point, which can make like atoms differ, it has 20% on Ga1 (mostly p), 14% on Ga4 (mostly p), 14% on Ga3 (mostly p), 7% on Ga2 (mostly p) and 5% on O1 (mostly p), and 5% on the half of the atoms that is furthest from the defect.", "bonds_and_near_distances_that_change_most_Å_from_+1_to_0": ["Ga4–Ga3 3.065 → 2.771", "Ga2–Ga1 2.918 → 2.677", "Ga1–O1 2.102 → 2.212", "Ga2–N1 1.983 → 2.069", "Ga1–Ga4 3.118 → 3.036", "Ga4–N3 1.968 → 2.048", "Ga1–Ga3 3.116 → 3.036", "Ga3–N2 1.966 → 2.047", "Ga5–O1 1.974 → 1.923"], "shortest_distances_between_a_vacancy's_neighbours_Å": ["Ga–Ga 2.92 → 2.68 (3.18 in the perfect crystal)", "Ga–Ga 3.07 → 2.77 (3.18 in the perfect crystal)", "Ga–Ga 3.12 → 3.04 (3.18 in the perfect crystal)", "Ga–Ga 3.12 → 3.04 (3.18 in the perfect crystal)", "Ga–Ga 3.16 → 3.13 (3.18 in the perfect crystal)", "Ga–Ga 3.16 → 3.13 (3.18 in the perfect crystal)"], "columns": "atom | place at x = 0, in Å from the defect's middle | move to x = 1, in Å | moments at x = 0 and 1, in μB | Bader charges likewise", "nearest_atoms": ["O1 | 0.00 0.98 -1.35 | 0.00 0.12 -0.08 | 0.07 0.00 | -1.37 -1.37", "Ga1 | 0.00 -0.93 -0.47 | 0.00 0.08 0.08 | 0.20 0.00 | 1.07 0.94", "Ga2 | 0.00 0.81 1.87 | 0.00 -0.01 -0.15 | 0.07 0.00 | 1.34 1.28", "Ga3 | -1.53 -1.95 2.04 | 0.15 -0.04 0.01 | 0.13 0.00 | 1.28 1.14", "Ga4 | 1.53 -1.95 2.04 | -0.15 -0.04 0.01 | 0.14 0.00 | 1.27 1.14", "Ga5 | -0.01 0.88 -3.32 | 0.00 0.02 -0.02 | 0.01 0.00 | 1.73 1.74", "Ga6 | -1.66 1.83 -0.61 | 0.01 0.01 -0.01 | 0.01 0.00 | 1.72 1.72", "Ga7 | 1.66 1.83 -0.61 | -0.01 0.01 -0.01 | 0.01 0.00 | 1.72 1.72", "N1 | 0.00 0.82 3.86 | 0.00 -0.02 -0.06 | 0.00 0.00 | -1.66 -1.66", "N2 | -3.11 -1.00 1.37 | 0.06 -0.02 0.02 | 0.00 0.00 | -1.67 -1.67", "N3 | 3.12 -1.00 1.36 | -0.06 -0.02 0.02 | 0.00 0.00 | -1.67 -1.66"]}, "curves_in_HSE06": {"columns": "x | Q in u½Å | the cell's energy in eV above its own minimum, of O_N–v_N(+1) | of O_N–v_N(0). Brackets mark a point that the curve leaves out, as one charge's electrons are changing their state there or before it, and a dash one that wasn't obtained.", "points": ["-2.54 | -7.11 | 2.801 | –", "-1.75 | -4.89 | 1.367 | –", "-1.06 | -2.96 | 0.559 | (1.742)", "-0.48 | -1.35 | 0.128 | 1.123", "0.00 | 0.00 | 0.000 | 0.581", "0.25 | 0.70 | 0.037 | 0.343", "0.50 | 1.40 | 0.152 | 0.159", "0.75 | 2.10 | 0.348 | 0.041", "1.00 | 2.80 | 0.627 | 0.000", "1.46 | 4.10 | 1.380 | 0.156", "1.90 | 5.31 | 2.381 | 0.621", "2.32 | 6.50 | 3.656 | 1.424", "2.74 | 7.68 | (5.227) | 2.632"]}, "host_crystal": {"primitive_cell_Å": ["3.1839 0.0000 0.0000", "-1.5920 2.7574 0.0000", "0.0000 0.0000 5.1846"], "supercell_matrix": [[3, -1, 1], [-2, -3, 2], [1, -2, -2]], "nearest_image_Å": 12.6, "means_over_directions_in_r²SCAN": {"optical_permittivity": 5.43, "static_permittivity": 9.95, "mean_longitudinal_optical_phonon_meV": 91}, "masses_of_one_band_and_valley_in_HSE06": {"electron": {"density_of_states": 0.2, "harmonic_mean": 0.2}, "hole": {"density_of_states": 1.4, "harmonic_mean": 0.51}}}, "run_times": ["HSE06 relaxation and search for lower electronic states in our DFT code, 3 runs (155 atoms): 22 to 27 s each on one H100.", "HSE06 in our DFT code: both charges' relaxations, the points of both curves, and the searches for lower electronic states (155 atoms): 185 s on one H100.", "HSE06 relaxation of the perfect supercell, and band edges in the primitive cell, in our DFT code (156 atoms): 16 s on one H200.", "HSE06 electron–phonon couplings with the band edges in our DFT code (155 atoms): 130 s on one H100.", "DD-r²SCAN in our DFT code: both charges' relaxations, the points of both curves, and the searches for lower electronic states (155 atoms): 254 s on one H100.", "DD-r²SCAN relaxation of the perfect supercell, and band edges in the primitive cell, in our DFT code (156 atoms): 14 s on one H200.", "HISS in our DFT code: both charges' relaxations, the points of both curves, and the searches for lower electronic states (155 atoms): 227 s on one H100.", "HISS relaxation of the perfect supercell, and band edges in the primitive cell, in our DFT code (156 atoms): 27 s on one H200.", "r²SCAN in our DFT code: both charges' relaxations, the points of both curves, and the searches for lower electronic states (155 atoms): 875 s on 32 vCPUs (AMD EPYC 9755).", "r²SCAN relaxation of the perfect supercell, and band edges in the primitive cell, in our DFT code (156 atoms): 72 s on 32 vCPUs (Intel Xeon)."]}